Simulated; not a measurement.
{"formula": "Sr4P2O", "space_group": "Cmce", "property": "lattice thermal conductivity", "of": {"temperature_K": 600}, "method": {"name": "the phonons' Boltzmann equation with three-phonon, four-phonon and isotope scattering, and wave-like tunnelling between branches, on forces from r²SCAN+rVV10", "program": "The DFT code, phono3py 4.13 and FourPhonon 1.3, with our own scripts for the force constants", "known_error": "In our tests near 300 K, some in PBEsol, crystals that were too anharmonic for this method or had imaginary modes came out at 0.3 to 4 times the measured value."}, "notes": ["The crystal is taken as perfectly ordered, and any mixing of its elements on one kind of site, as in a solid solution, would usually lower the conductivity, and greatly if their masses differ widely.", "An element's sites are numbered in the order in which the structure lists them.", "Wavevectors q are in the reciprocal axes of the conventional cell. After ≡ comes the shortest equivalent one.", "The remaining notes are on the crystal's structure and ground state.", "The gap in r²SCAN+rVV10 is typically 20 to 30% too narrow, by our tests."], "caution": "Some of these results are doubtful; see the notes after them.", "values": {"conductivity_W_per_m_K": null}, "structure": {"cell": {"a": 6.746, "b": 15.853, "c": 6.839}, "sites": [["Sr", "8e", 0.25, 0.0085, 0.25], ["Sr", "8f", 0, 0.1749, 0.9674], ["P", "8f", 0, 0.1351, 0.5099], ["O", "4a", 0, 0, 0]], "relaxed_in": "r²SCAN+rVV10", "starting_structure": "a calculated one from the Alexandria database"}, "ground_state": {"method": "r²SCAN+rVV10", "program": "dft", "energy_above_hull_meV_per_atom": 0, "magnetic_order": "none"}, "notes_on_the_results": {"notes": ["The conductivity isn't settled, since at 600 K the calculated widths of its phonons are on average 43.4% of their frequencies, counting none as over 100%, and we trust this perturbation theory only up to 8%. Without four-phonon scattering, whose calculated rates are unsure once they are so high, the mean width would be 13.2%. The fitted force constants give no imaginary phonon.", "The solution itself came to 0.53 W/(m K), as a mean over directions. That and the figures below may be far off, and count as no values. In our tests, crystals that were too anharmonic mostly came out at 0.4 to 0.9 times their measured conductivities, but CuI at 4 times. The force constants were fitted to the forces in 100 randomly displaced supercells, with Born charges found by perturbation theory with r²SCAN.", "By direction, the solution came to 0.58 W/(m K) along a, 0.47 along b and 0.56 along c.", "The heat capacity is 1.56 MJ/(m³ K). In displacements as large as classical thermal motion's, the cubic forces are 23% of the harmonic ones. The strongest bonds set that figure, which says little of a loosely held atom. Over all the modes, most of which carry little heat, the phonons' widths are on average 43.4% of their frequencies, and would be 13.2% without four-phonon scattering. Four-phonon collisions make 47% of the scattering of those that carry the heat.", "Half of the heat is carried by phonons below 41 cm⁻¹, and nine tenths below 407, in a spectrum that reaches 467 and whose widest gap runs from 299 to 375. Half is carried by free paths of over 1.5 nm, in modes that hold 0.81% of the heat capacity. Half is carried by phonons that are faster than 2.7 km/s, and half by those that live longer than 0.65 ps. These medians follow whichever modes still carry the heat, so more scattering can raise them.", "By frequency, in steps of 50 cm⁻¹ from zero, the shares of the heat are 57, 7, 6, 7, 4, 4, 0, 3 and 10%, with 2% above 450. By branch, counted from the lowest at each wavevector, the first 6 carry 17, 29, 6, 5, 3 and 1%, and the other 36 together 39%.", "These are the 8 modes with the largest shares of the heat on this mesh of 486 wavevectors, each with its number of equivalent wavevectors, its frequency, speed and lifetime, and their joint share: branch 2 at q = (1/9, 0, 1/9), ×4, 23 cm⁻¹, 2.9 km/s, 14 ps, 6.2%; branch 1 at q = (1/9, 0, 0), ×2, 16 cm⁻¹, 2.9 km/s, 19 ps, 4.5%; branch 2 at q = (0, 1/3, 0), ×2, 21 cm⁻¹, 2.8 km/s, 13 ps, 4.3%; branch 1 at q = (0, 0, 1/9), ×2, 16 cm⁻¹, 2.9 km/s, 15 ps, 3.6%; branch 2 at q = (0, 1/3, 1/9), ×4, 27 cm⁻¹, 2.9 km/s, 7.1 ps, 3.5%; branch 2 at q = (1/9, 0, 0), ×2, 19 cm⁻¹, 3.4 km/s, 10.0 ps, 3.4%; branch 2 at q = (0, 0, 1/9), ×2, 19 cm⁻¹, 3.4 km/s, 10 ps, 3.4%; branch 1 at q = (0, 1/3, 0), ×2, 20 cm⁻¹, 2.7 km/s, 6.8 ps, 1.9%. The modes nearest Γ also stand for the longer waves that the mesh misses, so their shares, and those of the lowest frequencies, depend on the mesh. The four-phonon rates are sampled at random, so the lifetime and share of a mode that is scattered mostly that way can be far off.", "It would be 77% higher without four-phonon scattering, the same with one isotope of each element, and 2% lower by relaxation times, which treat every collision as resisting the flow. Tunnelling between modes gives 49% of it, or 0.26 W/(m K), which is left out of the shares of the heat above. Our own correction for the longest sound waves, which phono3py's mesh samples poorly, gives 7% of the conductivity. In grains of 100 nm, whose walls scatter every phonon, it is 0.50 W/(m K), or 94% as much. That includes 0.26 W/(m K) of tunnelling, which was calculated again with the walls' scattering added to the modes' widths. Of the heat in those grains, tunnelling aside, half is carried below 49 cm⁻¹ and nine tenths below 413, and the lowest three branches carry 45%. With tunnelling, the conductivity within such a grain is 0.54 W/(m K) along a, 0.44 along b and 0.53 along c. Tunnelling isn't calculated again for the mean values without four-phonon scattering and with one isotope of each element, but is held at 0.26 W/(m K).", "By the fitted force constants, the lowest optical mode at Γ is 31 cm⁻¹, with 99% of its kinetic energy on Sr (98% on Sr1); and the lowest mode of the waves that double the cell, at the zone-boundary point q = (1, 0, 0) ≡ (0, 1, 0), is 11 cm⁻¹, with 98% of its kinetic energy on Sr (70% on Sr2 and 27% on Sr1). Under 40 cm⁻¹ the fit can be off by tens of cm⁻¹, and can hide a weak instability. A mode can be low because its atoms are heavy, so these shares needn't show which atom is held most loosely.", "At 600 K its phonons are strongly damped. Heat then also shifts their frequencies, which is left out, and can change the value by a third or more.", "In its harmonic spectrum, by frozen waves, a mode at Γ or on the zone's boundary is too soft, beside the calculation's noise, to be sure of its frequency or that it's real."]}, "run_times": {"this_property": ["Drawing of randomly displaced supercells: 1 s on 4 vCPUs (AMD EPYC).", "r²SCAN+rVV10 single point, 104 runs: from 7 s (42 atoms, 2×2×2 k-mesh) to 42 s (70 atoms, 12 k-points) on 16 vCPUs (AMD EPYC), summing to 30 min.", "r²SCAN DFPT permittivity and Born charges with their ground state (14 atoms, 48 k-points, 7×7×7 k-mesh for the density and further k-points of its own for the field's response): 67 s on 16 vCPUs (AMD EPYC).", "phono3py and FourPhonon, phonon Boltzmann transport with three-phonon scattering and randomly sampled four-phonon processes, after a fit of force constants to given forces (14 atoms, 486 three-phonon q-points): 2.5 min on 16 vCPUs (AMD EPYC).", "Together these used 8.9 vCPU-hours."]}}